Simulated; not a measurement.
{"formula": "LuBi(BO3)2", "space_group": "R-3", "property": "point defect", "of": {"defect": "B vacancy"}, "method": {"name": "HSE06 supercell at one k-point, with the atoms held where r²SCAN left them after a search in PBEsol, and corrected for its size", "program": "VASP 6.6.1, with our DFT code for the band gap and the permittivities, and pydefect 0.10.1 for the correction"}, "notes": ["Charges from +3 to −3 were calculated, in a supercell of 60 atoms whose images lie 9.5 Å apart. There, at one mean-value k-point, away from Γ, VASP relaxed 40 defect structures with PBEsol, and then, with r²SCAN, the best at each charge that the defect held. A relaxation stops, often at its first step in the second functional, once it is predicted to gain under 4 meV more in the first or 8 meV in the second, and that gain is counted. One that runs out of steps may have up to 50 meV left. The size correction (after Kumagai and Oba) uses a static permittivity of 17.0 to 19.6 by axis.", "Only the nearest neighbours are listed, so longer bonds may be left out.", "The remaining notes are on the crystal's structure and ground state.", "With spin–orbit coupling a gap in r²SCAN is usually too narrow, so it needn't be nearer the real one than the gap without."], "caution": "Some of these results are doubtful; see the notes after them.", "structure": {"cell": {"a": 5.025, "c": 16.617}, "sites": [["Lu", "3a", 0, 0, 0], ["Bi", "3b", 0, 0, 0.5], ["B", "6c", 0, 0, 0.2528], ["O", "18f", 0.0215, 0.2844, 0.7473]], "relaxed_in": "r²SCAN", "starting_structure": "a calculated one, made by putting other elements into a structure from the Materials Project or the Crystallography Open Database and relaxing it with the learned potential PET-OMat"}, "values": {"host_band_gap_eV": 5.25, "stable_charges": [2, 1, -1, -3], "further_charges_may_be_stable": true, "transition_levels": [{"charges": "+2/+1", "above_valence_band_eV": 0.62, "below_conduction_band_eV": 4.63}, {"charges": "+1/-1", "above_valence_band_eV": 1.58, "below_conduction_band_eV": 3.67}, {"charges": "-1/-3", "above_valence_band_eV": 1.89, "below_conduction_band_eV": 3.36}]}, "ground_state": {"method": "r²SCAN", "program": "our DFT code", "energy_above_hull_meV_per_atom": 11, "magnetic_order": "none"}, "notes_on_the_results": {"notes": ["VASP then ran HSE06 on seven of the defect's structures and on the perfect cell, with the atoms held. Those are the states that were stable in r²SCAN or might become so, and the hybrid hasn't tested any other charge. The valence-band top is the perfect cell's highest level, moved by r²SCAN's step from its k-point to the true top, and the gap of 5.2 eV is HSE06's by our DFT code. These values leave out spin–orbit coupling, which narrows the ground state's gap by 0.92 eV.", "As the Fermi level rises through the gap, the defect's charge goes from +2 to +1, then −1, then −3. (+2/+1) lies 0.62 eV above the valence-band top and 4.63 eV below the conduction-band bottom. (+1/−1) lies 1.58 eV above the valence-band top and 3.67 eV below the conduction-band bottom. It takes more than one electron at once, but there the charge 0 lies 0.05 eV higher, so near that a negative U isn't shown. (−1/−3) lies 1.89 eV above the valence-band top and 3.36 eV below the conduction-band bottom. It takes more than one electron at once (negative U), and there the charge −2 lies 0.49 eV higher.", "Counting from the valence-band top, the study from r²SCAN's energies, in the same gap, has (+3/+2) at 0.16 eV; (+2/+1) at 0.71 eV; (+1/0) at 1.43 eV; (0/−1) at 1.47 eV; (−1/−3) at 1.80 eV.", "At a charge of −3, its 3 nearest O (at first 1.38 Å away) move about 0.35 Å outwards. At a charge of −1, one O atom nearby moves 1.0 Å, and then has 1 O at 1.49 Å. At a charge of +1, one O atom nearby moves 1.1 Å, into the empty site, and then has 2 O at 1.45 Å. At a charge of +2, with one unpaired electron and 89% of the atoms' spin on three O, one O atom nearby moves 1.2 Å, into the empty site, and then has 2 O at 1.36 Å.", "At a charge of +3, HSE06 leaves a force of 2.0 eV/Å, net of any in the perfect cell, on an atom of a localised state that misses being stable by 0.24 eV, so that state might gain up to some tenths of an eV by relaxing.", "At a charge of −1 or above, the vacancy's holes can bond the anions around it in many ways. So further starting structures brought those anions together, or moved one towards the empty site. The most promising new structures, if any, were also relaxed in r²SCAN, and count where it finds them clearly lower. A still lower one isn't ruled out. Not every starting structure settled in the search for a distortion that traps a hole at a charge of −3, so a lower state at a charge of −2 may have been missed.", "In the study in r²SCAN, the last hole at a charge of +2 is bound hardly more deeply, if at all, than one that traps itself in the perfect crystal, which gains 0.60 eV with its self-interaction avoided. So it may belong or pass to the host, and that charge may not be stable. In such a compound of Bi, HSE06's gap may be too wide as well as too narrow, and the levels' depths err with it.", "The remaining notes are on the crystal's structure and ground state.", "Without spin–orbit coupling, a wide gap in r²SCAN of an oxide of Bi is typically within about 10% of the measured edge of absorption."], "on_the_method": {"known_error": "This sort of defect wasn't checked systematically, but donors' levels deeper than 0.1 eV were 0.3 eV from measured ones on average, and anion vacancies' 0.5 eV."}}, "run_times": {"this_property": ["Our DFT code, r²SCAN single point (10 atoms, 81 k-points): 4 s on 4 vCPUs (Intel Xeon).", "Our DFT code, HSE06 single point with band energies (10 atoms, 50 k-points, bands at 2 k-points): 34 s on 16 vCPUs (Intel Xeon).", "Our DFT code, r²SCAN single point with band energies (10 atoms, 196 k-points, bands at 4 k-points): 22 s on 4 vCPUs (Intel Xeon).", "Our DFT code, r²SCAN DFPT Γ-point phonons, permittivity and Born charges with their ground state (10 atoms, 81 k-points, further k-points of its own for the field's response): 17 s on 16 vCPUs (Intel Xeon).", "pydefect, finite-size charge corrections, 55 runs: 1 to 5 s each on 4 vCPUs, summing to 2.0 min.", "Its runs, timed or not, include those on the perfect crystal, and the semilocal search for the defect's structures."]}}